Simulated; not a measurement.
{"formula": "CuF2", "space_group": "P2_1/c", "property": "band gap", "method": {"name": "HSE06, without phonons or spin–orbit coupling", "program": "dft", "known_error": "In our tests on 44 magnetic insulators of 3d metals, HSE06 missed the measured gap, mostly an edge of absorption, by 0.7 eV on average, and was usually too wide."}, "notes": ["Whether the gap is direct is judged in the zone of the magnetic cell, which is twice as large as the crystal's primitive cell and folds its bands.", "Excitations within a partly filled d shell can absorb light far below this gap.", "The remaining notes are on the crystal's structure and ground state.", "r²SCAN can choose the wrong magnetic order, or give one to a crystal that really has none."], "caution": "The crystal's structure or ground state is in some doubt; see the notes after the results.", "structure": {"cell": {"a": 3.331, "b": 4.528, "c": 5.303, "beta": 120.59}, "sites": [["Cu", "2a", 0, 0, 0], ["F", "4e", 0.2484, 0.1995, 0.7906]], "relaxed_in": "r²SCAN", "starting_structure": "a calculated one from the Open Quantum Materials Database"}, "values": {"band_gap_eV": 4.7, "gap_type": "indirect", "least_direct_gap_eV": 4.88, "sizes_of_the_largest_moments_within_atomic_spheres_μB": {"Cu": 0.82}}, "measured": ["Measured: ordered moment 0.75 μB (monoclinic distorted rutile, for Cu, neutron powder diffraction).", "Measured: ordered moment 0.75 μB (for Cu, at 1.9 K, by neutron diffraction, on a powder)."], "ground_state": {"method": "r²SCAN", "program": "dft", "energy_above_hull_meV_per_atom": 0, "band_gap_eV": 1.37, "magnetic_order": "antiferromagnetic"}, "notes_on_the_results": {"notes": ["The remaining notes are on the crystal's structure and ground state.", "The crystal's relaxation began in space group Pnnm with 6 atoms in the primitive cell, and didn't keep that symmetry.", "Only estimates put some other structures of this formula higher, so one may still be lower. They rest partly on a stored DFT result in the DFT code's r²SCAN, and partly on a structure that a learned potential relaxed, and DFT didn't."]}, "run_times": {"this_property": ["HSE06 single point with band energies (12 atoms, 75 k-points, bands at 10 k-points, spin-polarised): 31 s on 16 vCPUs (AMD EPYC)."]}}